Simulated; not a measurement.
{"film": "amorphous ZrSiO₄", "guest": "Tl", "method": "Plane-wave PAW DFT in our DFT code, at Γ, in fixed periodic cells with one added atom of the guest. Many starts were proposed by a learned potential, and r²SCAN found every structure here, with a cutoff of 330 eV, coarse grids and a held total spin. Energies are single points at those structures, with a free spin and the program's search for lower electronic states, in r²SCAN, r²SCAN+rVV10 and PBEsol at 570 eV, and in HSE06 and DD-PBE0 at 510 eV. (The cutoffs are smooth, and the program's warnings quote their upper ends, 10% higher.) Another method may prefer another site, spin or path than r²SCAN's. DD-PBE0 is PBE0 with 1/ε∞ of exact exchange, here 0.3. A full shell with a wide gap was tested for a magnetic state only in r²SCAN. There is no spin–orbit coupling, and no thermal or zero-point term. A cell's highest filled and lowest empty Kohn–Sham levels are given where they lie at the guest, shifted for its images, which can put them outside the gap.", "cells": "The film is modelled by 6 periodic cells, with no surface, which were chosen from 8 for a low energy, a wide gap and few dangling bonds. First the learned potential PET-MAD-S 1.6 quenched them from the melt at a median rate of about 70 K/ps, with springs to keep hot anions from pairing. r²SCAN, in an earlier build of our DFT code, then aged each by keeping whichever of over 100 local disturbances lowered it, and r²SCAN+rVV10 relaxed it to zero stress. This record uses 2 of them.", "check_against_measurements": "We found no measured energy of solution or charge level to check these against. Ten ions' bonds in silica, two silicate glasses and As₂Se₃ were a mean of 3.7% from those in X-ray absorption, and mostly too long, which missed our mark of 3%. The measured ions have compensating charges nearby, which these lack, and six are in a glass of another composition.", "known_errors": "Cells scatter by a median 0.14 eV, and in 10 trials another seed's first search moved the stablest energy by a mean of 0.15 eV (each about 6% of a typical one), and at worst by 0.65 eV. In cells four times as large, 9 energies at charge +1 moved by a mean of 0.02 eV (about 1%), 16 at +2 by 0.10 eV (2%), and 10 at higher charges by 0.25 eV (5%), and at worst by 0.53 eV. About a tenth of charged sites have a potential that is centred away from the guest, and can be further off. VASP's r²SCAN, at the same structures, differed from 21 energies of solution by a mean of 0.04 eV (1.5%). A search twice as hard found a site over 0.1 eV lower for 16 of 81 charges, and ended that much higher for 3. Real films have rarer and deeper sites, and other defects, than a few small cells do, and their density may differ.", "film_alone": {"atoms_in_a_cell": {"O": 72, "Si": 18, "Zr": 18}, "density_g_per_cm3": 3.84, "r²SCAN_permittivity_at_Γ_as_a_median_of_three_cells": {"static": 10.43, "optical": 3.29}, "gap_at_Γ_eV": {"r²SCAN": 4.34, "r²SCAN+rVV10": 4.32, "PBEsol": 3.81, "HSE06": 5.51, "DD-PBE0": 6.78}}, "definitions": "An energy of solution is that of moving one atom from its own crystal (hcp Tl, relaxed in each semilocal method on a dense mesh), or from the vacuum, to the lowest site found in a cell. Any electrons go to or from the middle of that method's gap. A real contact sets another Fermi level, and each eV higher adds the charge × 1 eV, so a negative energy needn't mean that the metal dissolves. A charge is the whole cell's, and needn't be the guest's oxidation state. Its images are corrected by Kumagai and Oba's scheme. Charges from 0 to +3 were tried. A learned potential relaxed over 100 starts in a cell, in its voids and its bonds, and at each charge r²SCAN relaxed the lowest few and some others. In cell 1 r²SCAN also started from low sites found there for Fe, Na and Sn. In cell 2 r²SCAN also started from low sites found there for Bi, Na and La. The guest replaces no atom, so a slow reaction with the film could end lower. A charge has values only if r²SCAN leaves no loose electron, hole or spin in the film in at least half of the cells, though the film's own bonds may take up or give a pair of electrons. A level under 0 or over the gap lies in a band. Two of the film's atoms count as bonded up to 0.33 Å over their covalent radii's sum, unless both are Si, Ge, B or P and they share two or more N, O or C neighbours. A bond is listed as broken or made only if their distance also changes by over 0.5 Å, and a metal's contacts with metals, Si or Ge aren't listed.", "stablest_charge_at_mid-gap": {"r²SCAN": "+1", "r²SCAN+rVV10": "+1", "PBEsol": "+1", "HSE06": "+1", "DD-PBE0": "+1"}, "its_mean_energy_of_solution_eV": {"from_its_crystal": {"r²SCAN": -0.96, "r²SCAN+rVV10": -1.15, "PBEsol": -0.7}, "from_the_free_atom": {"r²SCAN": -3.04, "r²SCAN+rVV10": -3.5, "PBEsol": -3.09, "HSE06": -2.83, "DD-PBE0": -2.9}}, "references'_moments_μB": {"the_free_atom": 1.0}, "mean_charge_levels_over_the_valence_edge_eV": {"r²SCAN": {"+3/+1": 0.61}, "r²SCAN+rVV10": {"+3/+1": 0.63}, "PBEsol": {"+3/+1": 0.49}, "HSE06": {"+3/+1": 1.38}, "DD-PBE0": {"+3/+1": 2.08}}, "methods_agree_on": {"the_stablest_charge": true, "the_sign_from_its_crystal": true, "the_sign_from_the_free_atom": true}, "by_charge": {"+1": {"mean_from_its_crystal_eV": {"r²SCAN": -0.96, "r²SCAN+rVV10": -1.15, "PBEsol": -0.7}, "mean_from_the_free_atom_eV": {"r²SCAN": -3.04, "r²SCAN+rVV10": -3.5, "PBEsol": -3.09, "HSE06": -2.83, "DD-PBE0": -2.9}, "r²SCAN_lowest_sites": {"cell 1": {"from_its_crystal_eV": -0.75, "charge_correction_in_that_eV": 0.16, "film's_bonds_changed": {"made": {"Zr–O": 1}}, "neighbours_Å": "O 2.60, O 2.61", "guest's_Bader_charge_e": 0.82, "cell's_moment_μB": 0, "highest_filled_level": {"over_the_film's_valence_edge_eV": 0.1, "share_on_the_guest": 0.3}, "atoms_within_3.6_Å_of_the_guest_xyz": "O -1.75 1.71 0.89; O 0.94 -1.71 -1.73; O 1.73 1.14 -1.99; O 2.02 -0.25 2.08; O -2.81 0.33 -1.20; O 0.04 1.36 2.79; O -2.02 -2.44 0.60; Si 0.80 -0.05 3.14; O -0.26 -1.26 2.98; O 0.51 -3.24 0.25; Si -1.37 2.03 2.41; Si 1.65 -2.89 -0.86"}, "cell 2": {"from_its_crystal_eV": -1.17, "charge_correction_in_that_eV": 0.16, "film's_bonds_changed": "none", "neighbours_Å": "O 2.60, O 2.67", "guest's_Bader_charge_e": 0.82, "cell's_moment_μB": 0, "atoms_within_3.6_Å_of_the_guest_xyz": "O -0.49 2.28 1.14; O -1.29 0.48 -2.29; O 1.12 1.57 -2.16; O -2.40 0.21 1.65; O 2.34 2.01 0.58; O 2.04 -2.49 0.38; Si -0.21 1.48 -3.01; O 1.39 -1.42 2.85; O -0.16 0.93 3.37; Si 1.34 -2.70 1.84"}}}, "+2": {"mean_from_its_crystal_eV": {"r²SCAN": 0.82, "r²SCAN+rVV10": 0.62, "PBEsol": 1.0}, "mean_from_the_free_atom_eV": {"r²SCAN": -1.26, "r²SCAN+rVV10": -1.73, "PBEsol": -1.38, "HSE06": -1.2, "DD-PBE0": -1.31}, "r²SCAN_lowest_sites": {"cell 1": {"from_its_crystal_eV": 0.76, "charge_correction_in_that_eV": 0.24, "film's_bonds_changed": {"broken": {"Zr–O": 10}, "made": {"Zr–O": 9, "Si–O": 1}}, "neighbours_Å": "O 2.13, O 2.23, O 2.57", "guest's_Bader_charge_e": 1.24, "cell's_moment_μB": 1.0, "guest's_Hirshfeld_moment_μB": 0.45, "highest_filled_level": {"over_the_film's_valence_edge_eV": 0.86, "share_on_the_guest": 0.41}, "lowest_empty_level": {"over_the_film's_valence_edge_eV": 1.73, "share_on_the_guest": 0.43}, "atoms_within_3.6_Å_of_the_guest_xyz": "O -0.90 -0.35 1.90; O 2.12 -0.01 0.70; O -1.74 1.73 -0.76; O 0.77 -2.62 -0.31; O -1.89 -2.25 -0.07; Si -0.68 -2.75 -1.00; O -0.86 -1.75 -2.30; O -0.09 1.16 -2.78; Si -0.68 2.37 -1.86; O 0.52 2.99 -0.97; Si 2.58 -1.06 1.90; O -3.36 0.01 0.27; Si -1.42 0.53 3.10; O 2.34 -0.76 -2.60"}, "cell 2": {"from_its_crystal_eV": 0.89, "charge_correction_in_that_eV": 0.47, "film's_bonds_changed": "none", "neighbours_Å": "O 2.64, O 2.68", "guest's_Bader_charge_e": 0.83, "cell's_moment_μB": 1.0, "atoms_within_3.6_Å_of_the_guest_xyz": "O -0.48 2.34 1.13; O -1.33 0.53 -2.27; O 1.10 1.60 -2.14; O -2.41 0.24 1.63; O 2.32 2.03 0.60; O 2.02 -2.44 0.40; Si -0.25 1.52 -2.99; O 1.37 -1.38 2.87; O -0.18 0.98 3.36; Si 1.33 -2.65 1.86; O -0.15 -3.19 1.62"}}}, "+3": {"mean_from_its_crystal_eV": {"r²SCAN": 2.16, "r²SCAN+rVV10": 1.93, "PBEsol": 2.13}, "mean_from_the_free_atom_eV": {"r²SCAN": 0.08, "r²SCAN+rVV10": -0.43, "PBEsol": -0.25, "HSE06": -0.08, "DD-PBE0": -0.27}, "r²SCAN_lowest_sites": {"cell 1": {"from_its_crystal_eV": 1.52, "charge_correction_in_that_eV": 0.82, "film's_bonds_changed": {"broken": {"Zr–O": 11}, "made": {"Zr–O": 11, "Si–O": 1}}, "neighbours_Å": "O 2.06, O 2.14, O 2.23, O 2.34, O 2.60", "guest's_Bader_charge_e": 1.73, "cell's_moment_μB": 0, "lowest_empty_level": {"over_the_film's_valence_edge_eV": 2.07, "share_on_the_guest": 0.39}, "atoms_within_3.6_Å_of_the_guest_xyz": "O -1.02 -0.01 1.79; O 1.93 0.17 0.89; O 0.08 0.99 -1.99; O 0.58 -2.26 -0.18; O -1.83 1.78 -0.48; Si -0.87 -2.62 -0.80; O -2.04 -2.09 0.16; Si -0.71 2.40 -1.53; O -1.14 -1.67 -2.13; O 0.40 3.19 -0.65; Si 2.36 -0.89 2.11; O 2.30 -0.77 -2.41; Si -1.50 0.67 3.13"}, "cell 2": {"from_its_crystal_eV": 2.79, "charge_correction_in_that_eV": 1.44, "film's_bonds_changed": {"broken": {"Zr–O": 4}, "made": {"Zr–O": 4}}, "neighbours_Å": "O 2.24, O 2.31, O 2.33, O 2.35, O 2.40, O 2.52", "guest's_Bader_charge_e": 1.72, "cell's_moment_μB": 0, "lowest_empty_level": {"over_the_film's_valence_edge_eV": 1.04, "share_on_the_guest": 0.38}, "atoms_within_3.6_Å_of_the_guest_xyz": "O -1.87 -1.15 -0.41; O 1.14 -1.16 -1.65; O -1.21 1.22 -1.57; O 1.82 0.26 1.46; O -0.26 1.94 1.39; O -0.02 -1.44 2.07; Zr 0.55 0.21 3.22; Si 2.22 -0.24 -2.49; Zr -2.45 -0.27 -2.32; O 0.34 3.43 -0.70; Si 0.35 3.39 0.89"}}}}, "charges_with_no_value": {"0": "In r²SCAN an electron lies in the film, away from the guest, in most or all of the cells."}, "doubts": ["Some of these results are doubtful; see the notes after them."], "notes_on_the_results": {"doubts": ["At charge +2 in cell 2, in r²SCAN, r²SCAN+rVV10, PBEsol and HSE06, a hole lies in the film, or in a new bond between its anions.", "At charge +2 in cell 2, in DD-PBE0, much of the spin lies in the film, away from the guest."]}, "run_times": ["the guest's starting places, by geometry alone, 2 runs: 5 to 8 s each on 4 vCPUs (AMD EPYC 9755).", "relaxations with a learned potential, and not DFT, 16 runs (109 atoms): 5 to 19 s each on one shared H100.", "relaxations at each charge, in r²SCAN at the searches' cutoff, in our DFT code, 2 runs (109 atoms): 72 to 82 s each on one H100.", "relaxations at each charge, in r²SCAN at the searches' cutoff, in our DFT code, 6 runs (109 atoms): 227 to 677 s each on 4 vCPUs (AMD EPYC 9755).", "relaxations of the film with the guest taken out, in r²SCAN at the searches' cutoff, in our DFT code, 5 runs (108 atoms): 168 to 398 s each on 4 vCPUs (AMD EPYC 9755).", "single points in r²SCAN, with the search for lower states, in our DFT code, 4 runs (108 atoms): 81 to 193 s each on 8 vCPUs (AMD EPYC 9755).", "single points in r²SCAN, then r²SCAN+rVV10, then PBEsol, with the search for lower states, in our DFT code, 8 runs (108 to 109 atoms): 109 to 370 s each on 8 vCPUs (AMD EPYC, AMD EPYC 9755).", "single points in HSE06, then DD-PBE0, with the search for lower states, in our DFT code, 2 runs (108 atoms): 16 to 18 s each on one H200.", "single points in HSE06, then DD-PBE0, with the search for lower states, in our DFT code, 6 runs (109 atoms): 18 to 33 s each on one H100.", "the free atom in r²SCAN, in our DFT code (1 atoms): 1,729 s on 8 vCPUs (Intel Xeon).", "the free atom in r²SCAN+rVV10, in our DFT code (1 atoms): 663 s on 8 vCPUs (AMD EPYC).", "the free atom in PBEsol, in our DFT code (1 atoms): 1,357 s on 8 vCPUs (Intel Xeon).", "the free atom in HSE06, in our DFT code (1 atoms): 475 s on 8 vCPUs (Intel Xeon).", "the free atom in DD-PBE0, in our DFT code (1 atoms): 297 s on 8 vCPUs (AMD EPYC).", "the guest's own crystal, relaxed in r²SCAN, in our DFT code (2 atoms): 27 s on 8 vCPUs (AMD EPYC).", "the guest's own crystal, relaxed in r²SCAN+rVV10, in our DFT code (2 atoms): 35 s on 8 vCPUs (Intel Xeon).", "the guest's own crystal, relaxed in PBEsol, in our DFT code (2 atoms): 21 s on 8 vCPUs (Intel Xeon)."]}